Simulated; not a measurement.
{"formula": "InPSe3S", "space_group": "P1", "property": "Seebeck coefficient against doping and temperature", "of": {"carriers": "holes"}, "method": {"name": "Boltzmann equation at a constant relaxation time, on r²SCAN's bands with spin–orbit coupling and without rVV10", "program": "The DFT code and BoltzTraP2 26.3.1", "known_error": "In our only tests with gaps over 1 eV in r²SCAN, on three oxides and TiCoSb, whose gaps reach 2.2 eV, it fell short of all 14 measured coefficients, typically by a third."}, "notes": ["BoltzTraP2 interpolated the bands from 425 k-points that symmetry leaves distinct, and misses further points near the edges by about 1 meV.", "Each mass is that of one parabolic band with as many holes and the same conductivity or Seebeck coefficient.", "The values without an axis are for grains of all orientations side by side. In so low a symmetry the axes are the conductivity's principal ones, which are found anew at each doping and temperature.", "While one sign of carrier conducts, the coefficient depends on how the relaxation time changes with energy, and not on its length. The second set of values has scattering in proportion to the density of states, which in doped crystals missed measurements by more, nearly always falling short, and sometimes had the wrong sign.", "Doping only moves the Fermi level in the static crystal's bands, which is crude at 10²¹ per cm³. Phonon drag and polarons are left out, and whether the crystal can be so doped or so heated isn't calculated.", "The remaining notes are on the crystal's structure and ground state.", "The gap in r²SCAN+rVV10 is typically 20 to 30% too narrow, by our tests."], "caution": "Some of these results are doubtful; see the notes after them.", "structure": {"cell": {"a": 5.828, "b": 5.89, "c": 6.224, "alpha": 118.25, "beta": 117.39, "gamma": 89.58}, "sites": [["In", "1a", 0, 0, 0], ["P", "1a", 0.7572, 0.2538, 0.4947], ["Se", "1a", 0.1302, 0.1786, 0.7487], ["Se", "1a", 0.4392, 0.8795, 0.2517], ["Se", "1a", 0.622, 0.5721, 0.7438], ["S", "1a", 0.8335, 0.3656, 0.2634]], "relaxed_in": "r²SCAN+rVV10", "starting_structure": "a calculated one from the Open Quantum Materials Database"}, "values": {"net_doping_per_cm3": [1e+18, 1e+19, 1e+20, 1e+21], "seebeck_coefficient_microvolt_per_K": {"300 K": [470, 277, 126, 88], "600 K": [630, 434, 257, 138], "900 K": [728, 531, 339, 174]}, "seebeck_coefficient_with_scattering_by_density_of_states_microvolt_per_K": {"300 K": [402, 210, 49, -33], "600 K": [511, 314, 129, -1], "900 K": [596, 398, 206, 45]}, "seebeck_coefficient_by_axis_microvolt_per_K": {"best conducting": {"300 K": [469, 276, 126, 88], "600 K": [629, 433, 257, 138], "900 K": [728, 530, 339, 174]}, "second": {"300 K": [471, 277, 122, 79], "600 K": [620, 424, 246, 130], "900 K": [718, 521, 329, 168]}, "third": {"300 K": [470, 277, 134, 102], "600 K": [652, 457, 281, 151], "900 K": [748, 550, 357, 183]}}, "conductivity_over_relaxation_time_1e18_per_ohm_m_s": {"300 K": [0.035, 0.34, 3.0, 19], "600 K": [0.024, 0.24, 2.2, 15], "900 K": [0.016, 0.16, 1.6, 12]}, "conductivity_over_relaxation_time_by_axis_1e18_per_ohm_m_s": {"best conducting": {"300 K": [0.047, 0.47, 4.1, 26], "600 K": [0.033, 0.33, 3.0, 21], "900 K": [0.022, 0.22, 2.1, 17]}, "second": {"300 K": [0.04, 0.39, 3.5, 18], "600 K": [0.027, 0.27, 2.4, 15], "900 K": [0.017, 0.17, 1.6, 12]}, "third": {"300 K": [0.017, 0.16, 1.4, 12], "600 K": [0.013, 0.13, 1.2, 9.5], "900 K": [0.0095, 0.095, 0.92, 7.8]}}, "undoped_seebeck_coefficient_microvolt_per_K": {"900 K": -286}, "undoped_seebeck_coefficient_with_scattering_by_density_of_states_microvolt_per_K": {"900 K": -526}, "undoped_seebeck_coefficient_by_axis_microvolt_per_K": {"best conducting": {"900 K": -285}, "second": {"900 K": -121}, "third": {"900 K": -486}}, "undoped_conductivity_over_relaxation_time_1e18_per_ohm_m_s": {"900 K": 2.6e-05}, "undoped_conductivity_over_relaxation_time_by_axis_1e18_per_ohm_m_s": {"best conducting": {"900 K": 3.3e-05}, "second": {"900 K": 2.5e-05}, "third": {"900 K": 2e-05}}, "undoped_carriers_of_each_sign_per_cm3": {"900 K": 600000000000000.0}, "fermi_level_below_the_valence_band_top_eV": {"300 K": [-0.08, -0.01, 0.08, 0.22], "600 K": [-0.23, -0.11, 0.02, 0.18], "900 K": [-0.44, -0.26, -0.07, 0.13]}, "conductivity_mass_in_electron_masses": {"300 K": [0.82, 0.83, 0.94, 1.5], "600 K": [1.2, 1.2, 1.3, 1.8], "900 K": [1.7, 1.7, 1.8, 2.3]}, "seebeck_mass_in_electron_masses": {"300 K": [0.83, 0.84, 1.0, 3.1], "600 K": [1.4, 1.5, 1.7, 2.7], "900 K": [2.1, 2.1, 2.1, 2.5]}, "highest_power_factor_over_relaxation_time_1e10_W_per_m_K2_s": {"300 K": 14, "600 K": 29, "900 K": 37}, "doping_at_that_power_factor_per_cm3": {"300 K": 1e+21, "600 K": 1e+21, "900 K": 1e+21}, "seebeck_coefficient_at_that_power_factor_microvolt_per_K": {"300 K": 88, "600 K": 138, "900 K": 174}, "with_a_coefficient_of_at_least_100_microvolt_per_K": {"highest_power_factor_over_relaxation_time_1e10_W_per_m_K2_s": {"300 K": 7.6}, "doping_at_that_power_factor_per_cm3": {"300 K": 3e+20}, "seebeck_coefficient_at_that_power_factor_microvolt_per_K": {"300 K": 100}}, "gap_of_these_bands_eV": 1.96}, "ground_state": {"method": "r²SCAN+rVV10", "program": "dft", "energy_above_hull_meV_per_atom": 23, "magnetic_order": "none"}, "notes_on_the_results": {"notes": ["The bands have a gap of 1.96 eV, against a gap of 1.97 eV without spin–orbit coupling.", "Within 0.3 eV of their top, the valence bands have maxima at the zone-boundary point k = (0.5, 0.5, −0.5) (one valley), at the zone-boundary point k = (0.5, −0.5, 0) (one valley, 0.13 eV lower) and at Γ (one valley, 0.20 eV lower). Here k is in the reciprocal axes of the conventional cell. Valleys with a barrier of under 15 meV between them count as one.", "The undoped values hang on the gap, and the coefficient above all on the assumption that electrons and holes have the same relaxation time. At 900 K they hold only for a perfect crystal, since a real one's defects can outnumber so few carriers. At 900 K the coefficient can be tens of μV/K off, since the sums count no state over 18 kT from the Fermi level. At 300 and 600 K the gap is too wide for the sums to give them.", "The highest power factor is sought among the dopings of 10¹⁷ to 10²¹ per cm³ that give the coefficient the carriers' own sign, and leave the Fermi level within 0.5 eV of the gap. At 300, 600 and 900 K it is still rising at one of those limits. At 300 K its coefficient is under 100 μV/K in size, so the carriers' own conduction of heat would leave a poor thermoelectric."]}, "run_times": {"this_property": ["r²SCAN single point, 2 runs (6 atoms): 11 s (4×4×4 k-mesh) and 30 s (294 k-points) on 4 vCPUs (AMD EPYC).", "r²SCAN single point with band energies (6 atoms, 4×4×4 k-mesh, bands at 229 k-points): 15 s on 16 vCPUs (AMD EPYC).", "r²SCAN single point with band energies, 2 runs (6 atoms, 4×4×4 k-mesh): 12 s (bands at 15 k-points) and 16 s (bands at 44 k-points) on 4 vCPUs (AMD EPYC).", "r²SCAN+SOC single point with band energies, 3 runs (6 atoms, 4×4×4 k-mesh): from 11 s (bands at 14 k-points) to 47 s (bands at 303 k-points) on 16 vCPUs (AMD EPYC), summing to 76 s.", "BoltzTraP2, band interpolation and Boltzmann transport (6 atoms, 12 bands, 425 irreducible k-points): 13 s on 4 vCPUs (Intel Xeon).", "BoltzTraP2, band interpolation and search for valleys (6 atoms, 12 bands, 425 irreducible k-points): 5 s on 4 vCPUs (Intel Xeon).", "Together these used 30 vCPU-minutes."]}}